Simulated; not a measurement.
{"formula": "Ca2AuGa2", "space_group": "C2/m", "property": "relaxed structure and formation energy", "method": {"name": "r²SCAN", "program": "our DFT code", "known_error": "On alloys and other crystals with few anions or none in our tests, it missed measured formation enthalpies by 0.05 eV per atom and volumes by 1.5% on average. Its competing phases and elements may have used any of our builds. Put on one zero, their energies agreed within 0.13 meV per atom in nine of ten, but about one magnetic run in fifty ended in another state."}, "notes": ["A learned potential took the relaxation's first steps, and DFT finished it. No distortion of lower symmetry was looked for, except any that an order of spins or orbitals brings, so the crystal may be unstable against one.", "The values with spin–orbit coupling rest on a further run, with no atom moved. All the others leave it out. In our tests on six compounds, our DFT code and VASP differed by 0.01 eV per atom on average in the coupling's effect on the formation energy.", "The hull is built from a list of measured and predicted phases of these elements, in the same method. Most of those were relaxed by a learned potential and then loosely by DFT, which in a few left the potential's cell as it was.", "In our tests the cohesive energies of 22 transition metals missed by 0.4 eV per atom on average, and a compound carries its elements' errors in proportion.", "The states at the Fermi level are averaged over about 0.1 eV.", "A label such as Ca1 counts that element's sites, in the structure's order.", "The formation energy is relative to fcc Ca, fcc Au and α-Ga.", "Our list of phases has no other structure of this formula, so none was compared."], "values": {"formation_energy_eV_per_atom": -0.656, "energy_above_hull_meV_per_atom": 46, "cohesive_energy_eV_per_atom": 3.31, "band_gap_eV": 0.0, "states_at_fermi_level_per_eV_per_atom": 0.58, "unenhanced_sommerfeld_coefficient_mJ_per_K2_per_mol_of_atoms": 1.36, "density_g_per_cm3": 5.95, "volume_Å3_per_atom": 23.25, "magnetic_order": "none", "formation_energy_with_spin_orbit_eV_per_atom": -0.668, "band_gap_with_spin_orbit_eV": 0.0, "states_at_fermi_level_with_spin_orbit_per_eV_per_atom": 0.57, "dimensions_of_bonding": 3, "is_polar": false, "nearest_neighbours_Å": {"Ga–Ga": 2.54, "Au–Ga": 2.61, "Ca–Au": 3.12, "Ca–Ga": 3.13}, "neighbours": {"Ca1": "4 Au (1 at 3.12, 2 at 3.16 and 1 at 3.33 Å), 7 Ga at 3.16 to 3.35 Å and 4 Ca (1 at 3.70 and 3 at 3.84 Å)", "Ca2": "6 Ga at 3.13 to 3.21 Å, 2 Au at 3.28 Å and 6 Ca at 3.69 to 3.92 Å", "Au": "4 Ga (2 at 2.61, 1 at 2.64 and 1 at 2.89 Å) and 6 Ca at 3.12 to 3.33 Å", "Ga1": "3 Au (2 at 2.61 and 1 at 2.89 Å), 1 Ga at 2.67 Å and 6 Ca at 3.16 to 3.35 Å", "Ga2": "1 Ga at 2.54 Å, 1 Au at 2.64 Å (Ga–Ga–Au 115°) and 7 Ca at 3.13 to 3.23 Å"}, "shortest_distances_of_other_pairs_Å": {"Au–Au": 3.94}, "lowest_mixture_of_other_formulas": [{"formula": "CaGa2", "space_group": "P6_3/mmc", "share_of_atoms": 0.6, "formation_energy_eV_per_atom": -0.601, "structure_is_from": "the Materials Project"}, {"formula": "CaAu", "space_group": "P2_1/m", "share_of_atoms": 0.4, "formation_energy_eV_per_atom": -0.853, "structure_is_by_analogy": true}], "energy_above_that_mixture_meV_per_atom": 46}, "structure": {"cell": {"a": 10.651, "b": 4.523, "c": 10.933, "beta": 117.99}, "sites": [["Ca", "4i", 0.0136, 0, 0.331], ["Ca", "4i", 0.1941, 0, 0.1127], ["Au", "4i", 0.2731, 0, 0.6566], ["Ga", "4i", 0.3582, 0, 0.4418], ["Ga", "4i", 0.4865, 0, 0.1094]], "relaxed_in": "r²SCAN", "before_relaxation": {"source": "a calculated one from the Alexandria database", "space_group": "C2/m", "cell": {"a": 10.778, "b": 4.561, "c": 10.928, "beta": 117.58}, "sites": [["Ca", "4i", 0.0113, 0, 0.33], ["Ca", "4i", 0.1924, 0, 0.1111], ["Au", "4i", 0.2746, 0, 0.6572], ["Ga", "4i", 0.3586, 0, 0.4421], ["Ga", "4i", 0.484, 0, 0.1106]]}}, "notes_on_the_results": {"notes": ["No moments survive from a start with parallel spins."]}, "run_times": {"relaxation_and_ground_state": ["The learned potential PET-MAD, first guess at the structure, which DFT may not use (10 atoms): 13 s on 4 vCPUs (AMD EPYC).", "Our DFT code, r²SCAN single point, 2 runs (10 atoms): 18 s (192 k-points, light settings) and 24 s (50 k-points, spin-polarised) on 4 vCPUs (AMD EPYC).", "Our DFT code, r²SCAN single point, 2 runs (10 atoms): 12 s (192 k-points, spin-polarised, light settings) and 16 s (450 k-points) on 16 vCPUs (AMD EPYC).", "Our DFT code, r²SCAN relaxation (10 atoms, 192 k-points, 5 steps): 17 s on 16 vCPUs (AMD EPYC).", "Our DFT code, r²SCAN single point with band energies (10 atoms, 240 k-points, bands at 278 k-points): 24 s on 16 vCPUs (AMD EPYC).", "Our DFT code, r²SCAN single point with density of states (10 atoms, 100 k-points, 800-point k-mesh for the density of states): 17 s on 16 vCPUs (AMD EPYC).", "Our DFT code, r²SCAN+SOC single point with density of states (10 atoms, 100 k-points, 800-point k-mesh for the density of states): 49 s on 16 vCPUs (AMD EPYC).", "Together these used 40 vCPU-minutes."]}}